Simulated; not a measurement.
{"formula": "SrAu11Sn", "space_group": "C2/m", "property": "Mössbauer parameters", "of": {"nucleus": "119Sn"}, "method": {"name": "r²SCAN", "program": "dft", "known_error": "In our tests its isomer shifts missed 27 measured ones by 0.12 mm/s on average, and its splittings were typically a quarter off, and too large for tin(II)."}, "notes": ["The parameters are for atoms at rest. Velocities are for the γ ray of 23.87 keV. The splitting has the sign of eQVzz, for the excited level's tabulated quadrupole moment Q of −132 mb (Stone, IAEA, INDC(NDS)-0833, 2021).", "The isomer shift is against CaSnO₃ or SnO₂, from the density at the nucleus by a straight line that is fitted to the measured shifts of 27 sites. How well it ranks similar crystals hasn't been tested.", "Spin–orbit coupling is left out, which can move the gradients at and beside Au and Sn. In our tests it moved some heavy elements' by next to nothing, and Bi's in Bi₂Se₃ by over half."], "values": {"sites": {"Sn": {"isomer_shift_mm_per_s": 1.72, "quadrupole_splitting_mm_per_s": 1.08, "Vzz_1e21_V_per_m2": -12.2, "asymmetry": 0.65, "Vzz_axis": "at 31° to its shortest bond (to Au)"}}}, "structure": {"cell": {"a": 5.564, "b": 12.971, "c": 7.499, "beta": 107.54}, "sites": [["Sr", "2a", 0, 0, 0], ["Au", "2c", 0, 0, 0.5], ["Au", "4e", 0.25, 0.25, 0], ["Au", "8j", 0.0832, 0.3925, 0.212], ["Au", "8j", 0.1305, 0.1825, 0.3457], ["Sn", "2d", 0, 0.5, 0.5]], "relaxed_in": "r²SCAN", "starting_structure": "a calculated one from the Alexandria database"}, "ground_state": {"method": "r²SCAN", "program": "dft", "energy_above_hull_meV_per_atom": 35, "magnetic_order": "none"}, "notes_on_the_results": {"notes": ["By Löwdin's projections, Sn's valence shell holds 1.53 s and 3.04 p electrons, of which the p orbital along the axis of Vzz holds 1.07 electrons, and the two across it 0.99 each on average. These counts move charge from anions to cations, so they compare only between sites with like neighbours, and to about 0.03 electron. In our tests an imbalance of under 0.2 electron followed the gradient poorly. In a few test crystals an s electron was worth about +3.6 mm/s of shift, and a p electron −0.4."]}, "run_times": {"this_property": ["r²SCAN single point with electric field gradients, 2 runs (13 atoms): 27 s (375 k-points) and 41 s (756 k-points) on 16 vCPUs (Intel Xeon).", "r²SCAN single point (13 atoms, 375 k-points): 48 s on 16 vCPUs (Intel Xeon).", "Together these used 31 vCPU-minutes."]}}